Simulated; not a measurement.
{"formula": "AgZn6Ga", "space_group": "Amm2", "property": "orbital make-up of the electronic states", "method": {"name": "r²SCAN, with Löwdin's projections of the states", "program": "our DFT code", "known_error": "In our tests on 61 crystals, our DFT code and VASP agreed within 0.05 eV on a centre and 1 point on a share nine times in ten, but another choice of orbitals often changes a share by 10 to 60% of itself, and typically moves a centre by 0.1 eV, or by 0.3 for an early metal's d and 0.7 for a metal's p."}, "notes": ["Our DFT code projects the states on free atoms' orbitals, made orthogonal by Löwdin's method, and our own script averages over energy, so counts and shares are approximate.", "A shell's centre is the mean energy of the middle 80% of its filled states, over all its element's atoms, and its marks are the means around their 10% and 90% points. Its count includes its share of the bonds, so a formally empty shell has one too.", "In our tests against measurement (in arXiv:1505.05245 and arXiv:2007.11150), r²SCAN put the d states of Zn and Cd 1.6 to 3.2 eV too high.", "Energies are from the Fermi level, and states are counted down to −12 eV, or −17 for Zn 3d, Ga 4s and Ga 4p. A shell may have gaps between its marks, so its centre is a mean and needn't be a level. Weight in a distant band can pull a mark far out, and the centre too.", "Densities of states are of both spins, and are converged to about 5%, except beside narrow peaks and in dips. Those at the Fermi level are averaged over about 0.1 eV, so beside a steep edge they take in its tail."], "caution": "Some of these results are doubtful; see the notes after them.", "values": {"filled_shells": {"Ag 4d": {"electrons_per_atom": 9.8, "centre_eV": -5.71, "lower_mark_eV": -7.1, "upper_mark_eV": -4.6}, "Zn 3d": {"electrons_per_atom": 10.0, "centre_eV": -7.9, "lower_mark_eV": -8.5, "upper_mark_eV": -7.3}, "Ga 4s": {"electrons_per_atom": 1.7, "centre_eV": -6.6, "lower_mark_eV": -10.1, "upper_mark_eV": -1.6}, "Ga 4p": {"electrons_per_atom": 3.3, "centre_eV": -4.03, "lower_mark_eV": -8.4, "upper_mark_eV": -0.8}}, "states_at_the_fermi_level_per_eV_per_atom": 0.27, "mean_states_per_eV_per_atom_in_ranges_from_the_fermi_level": {"−1.5 to 0 eV": 0.28, "−0.3 to 0 eV": 0.28, "0 to 0.3 eV": 0.25, "0 to 1.5 eV": 0.27}, "shares_at_the_fermi_level_percent": {"Ga 4p": 18, "Ga 4s": 4, "Zn 3d": 2, "Ag 4d": 2, "the rest": 74}, "states_at_the_fermi_level_per_eV_per_atom_of_its_element": {"Ag 4d": 0.049, "Zn 3d": 0.009, "Ga 4s": 0.081, "Ga 4p": 0.39}}, "structure": {"cell": {"a": 3.908, "b": 7.821, "c": 7.838}, "sites": [["Ag", "2a", 0, 0, 0], ["Zn", "2a", 0, 0, 0.4885], ["Zn", "2b", 0.5, 0, 0.2512], ["Zn", "4d", 0, 0.2487, 0.2462], ["Zn", "4e", 0.5, 0.2462, 0.4956], ["Ga", "2b", 0.5, 0, 0.7402]], "relaxed_in": "r²SCAN", "starting_structure": "a calculated one from the Alexandria database"}, "ground_state": {"method": "r²SCAN", "program": "our DFT code", "energy_above_hull_meV_per_atom": 64, "magnetic_order": "none"}, "notes_on_the_results": {"notes": ["Within 1.5 eV of the Fermi level the density of states, per eV and atom and averaged over about 0.1 eV, is highest (0.32) at −0.80 eV. Within 1.5 eV of the Fermi level it is lowest (0.25) at +0.20 eV.", "The rest of the states lies in shells that aren't named, such as most elements' outer s, or in no orbital, as between the atoms. At the Fermi level it is so large that the named shells are a poor description. Most metals' empty p shells aren't projected on, so their neighbours' counts and shares take in part of that weight."]}, "run_times": {"this_property": ["Our DFT code, r²SCAN single point with density of states (8 atoms, 441 k-points, 2,448-point k-mesh for the density of states): 37 s on 16 vCPUs (Intel Xeon)."]}}